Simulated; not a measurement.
{"material": "amorphous SiO₂/largely crystalline HfO₂ with an oxide layer of 50% B and 50% Zr", "family": "dipole layers between amorphous silica and largely crystalline hafnia", "design": {"dopant": "B", "codopant": "Zr", "share": 50}, "added_cations_1e14_per_cm2": {"B": 3.63, "Zr": 3.63}, "method": "Learned potentials made this structure. NEP89 quenched the two films, and PET-MAD relaxed them, and then, with every mass set to 25 u, melted the middle of the stack at 5000 K, held it at 3200 K for 4.5 ps, cooled it to 1400 K in 9 ps and then to 100 K, and relaxed it. r²SCAN at 500 eV (PAW, Γ point, dipole correction) then relaxed it for up to 12 steps, towards 0.12 eV/Å. Atoms tagged 0 stayed where the potentials put them, and those tagged 2 moved as one body. The undoped stacks' and crystalline oxides' values were calculated beforehand in the DFT code, with the same PAW files. A threshold shift is the vacuum step of a blank, which is the same stack with a layer of HfO₂, less this stack's.", "check_against_measurements": "This method missed its check: for six elements, differences between mean shifts were 0.32 V off, where 0.25 was allowed and predicting no change gives 0.44. That supports a large change's direction, and not its size. The other quantities are unchecked. No measured shift was compared for B. No measured shift was compared for Zr.", "limits": "There is no silicon channel, gate metal or fixed charge, and the layer was put at the interface by hand. The potentials have no explicit long-range electrostatics. PET-MAD's energies favour large dipoles more than r²SCAN's do, so it probably exaggerates differences between layers. The slab's free faces can set its gap. The melt's height is fixed by an assumed volume for each oxide, which the added thickness mostly repeats.", "note": "This is one small glass. Its step scatters from glass to glass by 0.6 to 1.2 V, depending on the layer, so only the mean of many is a prediction. A state's shares are as the DFT code divides it among the atoms, and another division would give other shares.", "zero_of_the_shifts": "The blank only adds HfO₂ to HfO₂, which should shift nothing, yet its vacuum step lies 0.26 ± 0.05 V from that of the stack with no layer, for an unknown cause. So the zero of these shifts is unsure by about that much, and those from the blank were mostly more negative than the measured ones. This layer's mean shift is negative from the blank and positive from the stack with no layer, so the calculation doesn't show which way it moves a threshold.", "threshold_shift_of_all_cells_V": {"mean": -0.126, "standard_error": 0.064, "cells": 127, "mean_from_the_stack_with_no_layer": 0.138}, "r2SCAN": {"vacuum_step_hafnia_less_silica_eV": -0.943, "slab_gap_eV": 4.48, "highest_filled_state_shares": {"Si": 0.0, "O": 0.95, "Hf": 0.05, "Zr": 0.0, "B": 0.0}, "lowest_empty_state_shares": {"Si": 0.01, "O": 0.37, "Hf": 0.4, "Zr": 0.22, "B": 0.0}, "threshold_shift_V": -0.585, "largest_force_left_eV_per_angstrom": 0.512, "dopants": {"B": {"effective_coordination_number": 2.97, "oxygen_bond_angstrom": 1.363, "share_of_its_oxygens_on_Si": 0.18, "share_of_its_oxygens_on_Hf": 0.55}, "Zr": {"effective_coordination_number": 4.73, "oxygen_bond_angstrom": 2.046, "share_of_its_oxygens_on_Si": 0.47, "share_of_its_oxygens_on_Hf": 0.53}}, "Si_O_Si_bridges": 42, "oxygens_on_one_Si": 12, "O_O_bonds": 0}, "structure_from_the_learned_potentials": {"cell_angstrom": [10.5, 10.5, 29.0], "elements": "Si O O O O O O O O O Si O Si O O Si Si Si O O O O Si O O O O O Si O O Si O O O Si Si O O O O O O O O Si O Si O O Si Si Si O Si Si Si Si O O Si O O Si O O O Si O O Si O O O Hf Hf Hf O O Hf Hf O O O O Hf O O O Hf O O Hf O O O Hf O O Hf Hf Hf O Hf O O O O Hf O Hf O O O Hf Hf O O O O Hf O Hf O Hf O O O O Hf O O O O O O O Hf O O O O Hf Hf O Zr B Zr O O O B B O O O O O O O O Zr O O Zr B", "tags": "1011111110001011000010010010010011111100010010001011111110001100110001112112111111112222111212121212212112212222211121222121221212221121112112221111111111111111111111", "positions_angstrom": [[6.391, 3.609, 11.259], [1.604, 3.578, 8.684], [9.186, 1.618, 9.492], [1.567, 5.322, 10.654], [10.459, 3.439, 10.802], [8.153, 9.765, 9.96], [7.214, 0.106, 12.33], [6.146, 4.663, 10.054], [5.618, 9.4, 10.581], [5.848, 6.997, 9.047], [1.526, 3.075, 7.151], [8.261, 9.441, 5.42], [9.3, 2.353, 10.893], [1.726, 1.472, 7.086], [2.696, 8.549, 14.964], [1.035, 6.77, 11.062], [8.939, 3.014, 6.066], [4.393, 4.19, 7.093], [9.164, 0.213, 7.543], [5.529, 4.785, 6.034], [3.65, 0.66, 10.616], [5.599, 0.946, 6.248], [9.341, 0.075, 5.925], [2.148, 7.347, 12.094], [7.541, 5.536, 7.604], [2.897, 3.779, 6.487], [8.25, 2.476, 14.296], [0.413, 10.182, 5.663], [8.28, 0.438, 8.863], [4.672, 7.906, 13.026], [4.138, 5.215, 8.326], [7.196, 8.347, 6.052], [3.464, 5.919, 13.862], [7.653, 8.095, 11.838], [0.749, 10.021, 10.598], [0.438, 0.014, 12.126], [1.524, 9.048, 9.493], [5.27, 2.511, 10.991], [1.435, 9.415, 7.903], [3.192, 10.084, 6.015], [8.231, 4.339, 5.362], [10.05, 9.683, 13.285], [5.116, 2.912, 7.789], [6.744, 0.899, 8.578], [8.466, 6.764, 9.727], [7.1, 5.345, 6.044], [7.702, 2.66, 7.09], [7.386, 6.855, 8.548], [3.077, 8.831, 9.91], [7.171, 6.848, 5.364], [1.447, 3.781, 10.271], [4.998, 5.737, 9.645], [3.826, 2.004, 11.48], [7.856, 2.923, 11.253], [4.286, 9.899, 9.837], [8.561, 6.855, 11.335], [7.107, 9.478, 11.186], [1.708, 10.411, 6.647], [7.702, 8.119, 7.581], [9.097, 1.572, 5.274], [6.077, 0.184, 16.332], [2.582, 2.964, 11.071], [4.488, 10.1, 8.244], [6.295, 1.896, 7.386], [0.87, 7.595, 9.679], [1.726, 0.289, 13.018], [5.653, 8.899, 6.07], [4.717, 10.113, 6.635], [10.487, 3.394, 6.577], [9.816, 1.269, 12.032], [3.655, 6.806, 12.428], [4.216, 6.106, 11.036], [4.668, 5.97, 23.726], [1.431, 5.996, 19.953], [5.364, 5.992, 18.204], [6.107, 9.473, 22.199], [0.828, 2.29, 16.657], [8.153, 5.872, 16.453], [8.644, 2.31, 19.3], [7.702, 0.587, 19.63], [2.213, 7.897, 19.538], [10.06, 1.379, 15.242], [6.495, 0.317, 17.917], [4.162, 7.398, 19.123], [2.226, 5.972, 23.674], [0.856, 2.472, 22.194], [9.918, 9.472, 23.726], [4.992, 0.723, 21.908], [3.342, 9.84, 19.076], [4.911, 2.835, 18.046], [6.628, 7.694, 18.187], [10.241, 7.722, 21.911], [5.114, 9.137, 18.586], [4.993, 7.721, 21.912], [10.448, 9.011, 16.158], [10.242, 4.223, 21.91], [4.566, 7.767, 15.04], [2.226, 2.472, 23.667], [6.344, 6.907, 15.324], [8.772, 4.22, 23.303], [6.109, 2.472, 22.204], [7.626, 3.986, 19.609], [9.918, 5.971, 23.725], [8.184, 7.477, 19.417], [0.634, 0.939, 18.02], [4.992, 4.221, 21.911], [2.268, 0.72, 21.712], [1.08, 4.053, 17.792], [0.857, 5.973, 22.2], [2.226, 9.476, 23.672], [3.52, 4.22, 23.3], [7.477, 2.475, 23.682], [7.52, 4.217, 21.719], [6.445, 4.229, 17.926], [2.145, 4.119, 19.534], [9.889, 5.416, 17.202], [7.52, 0.727, 21.719], [1.088, 2.526, 20.177], [7.519, 7.722, 21.718], [4.667, 9.471, 23.723], [3.52, 0.72, 23.297], [6.078, 2.451, 19.903], [6.106, 5.971, 22.201], [3.167, 2.171, 18.715], [3.521, 7.72, 23.301], [7.477, 9.475, 23.672], [5.077, 9.373, 16.39], [2.27, 4.223, 21.713], [6.122, 9.678, 20.15], [8.771, 7.721, 23.302], [9.92, 2.47, 23.723], [10.241, 0.721, 21.908], [10.104, 6.888, 11.802], [9.713, 7.469, 17.9], [4.667, 2.469, 23.726], [7.24, 10.454, 15.286], [9.583, 3.442, 16.197], [1.871, 0.72, 19.513], [7.477, 5.973, 23.674], [8.687, 9.395, 19.559], [8.978, 5.434, 19.126], [2.269, 7.721, 21.717], [0.857, 9.472, 22.198], [8.772, 0.721, 23.302], [2.252, 0.907, 15.793], [2.602, 5.263, 15.608], [0.192, 8.257, 17.251], [8.45, 0.5, 13.805], [5.184, 1.546, 16.211], [7.934, 5.52, 11.951], [1.887, 3.393, 15.065], [7.265, 5.06, 13.047], [9.22, 2.537, 15.216], [6.203, 4.241, 12.764], [4.035, 4.579, 18.912], [1.035, 9.442, 20.15], [4.034, 6.455, 16.577], [3.948, 1.962, 13.094], [6.495, 5.899, 20.022], [1.454, 8.113, 17.76], [4.025, 3.736, 16.333], [3.545, 2.211, 14.982], [0.827, 5.998, 15.961], [7.741, 5.321, 14.266], [1.282, 9.808, 14.851], [7.391, 6.058, 15.358]]}, "structure_after_r2SCAN": {"cell_angstrom": [10.5, 10.5, 29.0], "elements": "Si O O O O O O O O O Si O Si O O Si Si Si O O O O Si O O O O O Si O O Si O O O Si Si O O O O O O O O Si O Si O O Si Si Si O Si Si Si Si O O Si O O Si O O O Si O O Si O O O Hf Hf Hf O O Hf Hf O O O O Hf O O O Hf O O Hf O O O Hf O O Hf Hf Hf O Hf O O O O Hf O Hf O O O Hf Hf O O O O Hf O Hf O Hf O O O O Hf O O O O O O O Hf O O O O Hf Hf O Zr B Zr O O O B B O O O O O O O O Zr O O Zr B", "tags": "1011111110001011000010010010010011111100010010001011111110001100110001112112111111112222111212121212212112212222211121222121221212221121112112221111111111111111111111", "positions_angstrom": [[6.417, 3.56, 11.168], [1.604, 3.578, 8.684], [9.187, 1.592, 9.522], [1.517, 5.329, 10.6], [10.555, 3.345, 10.842], [8.134, 9.708, 9.888], [7.193, 0.162, 12.179], [6.176, 4.634, 9.982], [5.577, 9.335, 10.579], [5.848, 6.997, 9.047], [1.526, 3.075, 7.151], [8.261, 9.441, 5.42], [9.337, 2.33, 10.92], [1.726, 1.472, 7.086], [2.544, 8.29, 14.823], [0.98, 6.76, 11.046], [8.939, 3.014, 6.066], [4.393, 4.19, 7.093], [9.164, 0.213, 7.543], [5.529, 4.785, 6.034], [3.604, 0.637, 10.506], [5.599, 0.946, 6.248], [9.341, 0.075, 5.925], [2.141, 7.31, 12.034], [7.541, 5.536, 7.604], [2.897, 3.779, 6.487], [8.079, 2.251, 14.31], [0.413, 10.182, 5.663], [8.28, 0.438, 8.863], [4.66, 7.582, 13.067], [4.138, 5.215, 8.326], [7.196, 8.347, 6.052], [3.254, 5.651, 13.72], [7.658, 8.136, 11.844], [0.818, 10.068, 10.597], [0.474, 0.021, 12.126], [1.521, 9.048, 9.488], [5.374, 2.403, 10.827], [1.435, 9.415, 7.903], [3.192, 10.084, 6.015], [8.231, 4.339, 5.362], [10.067, 9.571, 13.158], [5.116, 2.912, 7.789], [6.744, 0.899, 8.578], [8.45, 6.766, 9.738], [7.1, 5.345, 6.044], [7.702, 2.66, 7.09], [7.386, 6.855, 8.548], [3.071, 8.761, 9.875], [7.171, 6.848, 5.364], [1.493, 3.777, 10.265], [5.017, 5.71, 9.615], [3.907, 1.977, 11.334], [7.926, 2.987, 11.257], [4.264, 9.844, 9.811], [8.518, 6.855, 11.351], [7.086, 9.469, 11.114], [1.708, 10.411, 6.647], [7.702, 8.119, 7.581], [9.097, 1.572, 5.274], [5.937, -0.155, 16.092], [2.725, 3.036, 10.989], [4.488, 10.1, 8.244], [6.295, 1.896, 7.386], [0.79, 7.636, 9.699], [1.717, 0.295, 13.095], [5.653, 8.899, 6.07], [4.717, 10.113, 6.635], [10.487, 3.394, 6.577], [9.817, 1.236, 12.059], [3.578, 6.598, 12.375], [4.176, 5.993, 10.973], [4.547, 5.642, 23.464], [1.342, 5.674, 19.666], [5.274, 5.685, 17.848], [5.985, 9.146, 21.937], [0.731, 1.984, 16.562], [8.019, 5.52, 16.47], [8.531, 2.01, 19.065], [7.595, 0.291, 19.377], [2.123, 7.578, 19.266], [9.913, 1.115, 15.174], [6.367, 0.034, 17.66], [4.074, 7.085, 18.845], [2.105, 5.644, 23.412], [0.735, 2.145, 21.932], [9.797, 9.144, 23.464], [4.871, 0.395, 21.646], [3.23, 9.516, 18.844], [4.787, 2.495, 17.762], [6.528, 7.419, 18.011], [10.12, 7.395, 21.649], [5.015, 8.827, 18.385], [4.872, 7.394, 21.65], [10.215, 8.759, 16.004], [10.121, 3.895, 21.648], [4.282, 7.396, 15.019], [2.105, 2.145, 23.405], [5.907, 6.209, 15.74], [8.651, 3.893, 23.041], [5.988, 2.144, 21.942], [7.479, 3.674, 19.352], [9.797, 5.644, 23.463], [8.057, 7.161, 19.232], [0.45, 0.598, 17.855], [4.871, 3.893, 21.649], [2.146, 0.392, 21.45], [1.086, 3.824, 17.517], [0.736, 5.645, 21.938], [2.105, 9.148, 23.41], [3.399, 3.892, 23.038], [7.356, 2.147, 23.42], [7.399, 3.89, 21.457], [6.315, 3.86, 17.653], [2.109, 3.808, 19.302], [9.822, 5.126, 17.112], [7.398, 0.4, 21.457], [0.994, 2.23, 19.912], [7.398, 7.394, 21.456], [4.546, 9.144, 23.461], [3.399, 0.393, 23.035], [5.966, 2.114, 19.664], [5.985, 5.643, 21.939], [3.024, 1.844, 18.436], [3.4, 7.393, 23.039], [7.356, 9.148, 23.41], [4.98, 8.999, 16.195], [2.149, 3.896, 21.451], [6.007, 9.4, 19.916], [8.65, 7.394, 23.04], [9.799, 2.143, 23.461], [10.12, 0.394, 21.646], [10.062, 6.82, 11.815], [9.605, 7.166, 17.74], [4.546, 2.142, 23.464], [7.113, 10.091, 15.059], [9.462, 3.162, 16.176], [1.76, 0.39, 19.288], [7.356, 5.645, 23.412], [8.555, 9.089, 19.341], [8.902, 5.11, 19.022], [2.148, 7.394, 21.455], [0.736, 9.144, 21.936], [8.651, 0.394, 23.04], [2.119, 0.578, 15.763], [2.322, 4.88, 15.434], [0.034, 7.976, 17.068], [8.381, 0.319, 13.726], [5.006, 1.16, 15.915], [7.813, 5.562, 11.945], [1.674, 3.004, 14.845], [7.112, 5.045, 12.988], [9.074, 2.28, 15.204], [6.107, 4.185, 12.65], [3.97, 4.226, 18.637], [0.929, 9.101, 19.896], [3.576, 6.107, 16.468], [4.027, 1.83, 12.922], [6.363, 5.56, 19.739], [1.322, 7.842, 17.502], [3.839, 3.351, 16.066], [3.338, 1.843, 14.729], [0.58, 5.71, 15.704], [7.523, 5.32, 14.221], [1.125, 9.554, 14.809], [7.148, 5.678, 15.479]]}, "run_times": ["melt and quench of 2 cells with the learned potential PET-MAD, 64 runs (166 atoms): 2,030 to 6,661 s each on 4 vCPUs (AMD EPYC, Intel Xeon).", "r²SCAN relaxation, 127 runs (166 atoms): 93 to 760 s each on 16 vCPUs (AMD EPYC, Intel Xeon).", "HSE06 single point, 4 runs (166 atoms): 392 to 608 s each on 16 vCPUs (AMD EPYC)."]}